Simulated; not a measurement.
{"formula": "V3O4F2", "space_group": "Pmn2_1", "property": "band gap", "method": {"name": "HSE06, without phonons or spin–orbit coupling", "program": "dft", "known_error": "In our tests on seven magnetic oxides of Ti or V, HSE06's gap was 0.9 to 2.2 eV wider than the measured one."}, "notes": ["The least direct gap is taken within one spin.", "HSE06's band edges were sought on its k-mesh, at points where the ground state's bands lie at or near their edges, and where its own levels pointed to a narrower gap. So a place that symmetry doesn't fix is usually taken from those bands, and is only rough.", "HSE06 can hold up moments and open a false gap in a compound that is really a metal, as many with one d electron or a mixed valence are.", "Coordinates of k are in the reciprocal axes of the conventional cell.", "The remaining notes are on the crystal's structure and ground state.", "r²SCAN+U can choose the wrong magnetic order, or give one to a crystal that really has none."], "structure": {"cell": {"a": 3.017, "b": 4.606, "c": 13.656}, "sites": [["V", "2a", 0, 0.1911, 0], ["V", "2a", 0, 0.2548, 0.3271], ["V", "2a", 0, 0.3034, 0.6513], ["O", "2a", 0, 0.5235, 0.0913], ["O", "2a", 0, 0.5521, 0.7566], ["O", "2a", 0, 0.9292, 0.8926], ["O", "2a", 0, 0.9911, 0.5653], ["F", "2a", 0, 0.5828, 0.4273], ["F", "2a", 0, 0.9253, 0.2254]], "relaxed_in": "r²SCAN+U (U = 1 eV on V)", "starting_structure": "a calculated one from the Materials Project"}, "values": {"band_gap_eV": 1.27, "gap_type": "indirect", "valence_top_at": "zone-boundary point k = (0.5, 0, 0.5)", "conduction_bottom_at": "near k = (0.21, 0.49, 0)", "least_direct_gap_eV": 1.69, "least_direct_gap_at": "near k = (0.23, 0.48, 0)", "sizes_of_the_largest_moments_within_atomic_spheres_μB": {"V": 1.5}}, "ground_state": {"method": "r²SCAN+U", "program": "dft", "energy_above_hull_meV_per_atom": 16, "band_gap_eV": 0.24, "magnetic_order": "ferromagnetic"}, "notes_on_the_results": {"notes": ["Both edges belong to the majority spin.", "The remaining notes are on the crystal's structure and ground state.", "Another structure of this formula, one from the Materials Project in space group Pmn2_1 too but with its atoms arranged differently, lies 15 meV per atom below the crystal."]}, "run_times": {"this_property": ["HSE06 single point with band energies, 2 runs (18 atoms, 50 k-points, spin-polarised): 2.2 min (bands at 9 k-points) and 2.5 min (bands at 14 k-points) on 16 vCPUs (AMD EPYC)."]}}